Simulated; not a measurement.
{"material": "amorphous SiO₂/largely crystalline HfO₂ with an oxide layer of 50% W and 50% Yb, at 10.9×10¹⁴ cations/cm²", "family": "thinner and thicker dipole layers between amorphous silica and largely crystalline hafnia", "design": {"dopant": "Yb", "codopant": "W", "share": 50, "cations": 12}, "added_cations_1e14_per_cm2": {"W": 5.44, "Yb": 5.44}, "method": "Learned potentials made this structure. NEP89 quenched the two films, and PET-MAD relaxed them, and then, with every mass set to 25 u, melted the middle of the stack at 5000 K, held it at 3200 K for 4.5 ps, cooled it to 1400 K in 9 ps and then to 100 K, and relaxed it. r²SCAN in VASP at 420 eV (PAW, Γ point, dipole correction) then relaxed it for up to 12 steps, towards 0.12 eV/Å. Atoms tagged 0 stayed where the potentials put them, and those tagged 2 moved as one body. A threshold shift is the vacuum step of a blank, which is the same stack with a layer of HfO₂, less this stack's. The learned potential is poor for open 4f shells, so it melted Lu in place of Yb, and only the DFT relaxation tells the two apart. There Yb is trivalent, with its 4f electrons held in the core, so their levels are left out of the gap. Our DFT code has no PAW file of Eu, Gd or Yb with 4f in the core, so VASP calculated these cells. The undoped ones are our DFT code's. The blank's layer has as many cations as this one. What HSE06 adds to the blank is taken from a blank with eight. No cell was tested for whether bonds still join the silica to the hafnia.", "check_against_measurements": "At this dose the method failed its check. With La, Al and Y, mean shifts from the blank were 0.37 V off, where predicting no shift gives 0.29, though the three came out in the measured order. From the stack with no layer, which wasn't the check's zero, they were 0.20 V off. The measured values were interpolated or scaled from other doses, and the other elements and quantities are unchecked at this one. No measured shift was compared for W. No measured shift was compared for Yb.", "limits": "There is no silicon channel, gate metal or fixed charge, and the layer was put at the interface by hand. The potentials have no explicit long-range electrostatics. PET-MAD's energies favour large dipoles more than r²SCAN's do, so it probably exaggerates differences between layers. The slab's free faces can set its gap. The melt's height is fixed by an assumed volume for each oxide, which the added thickness mostly repeats.", "note": "This is one small glass. Its step scatters from glass to glass by 0.6 to 1.2 V, depending on the layer, so only the mean of many is a prediction. A state's shares are of its weight inside VASP's PAW spheres, and another division would give other shares.", "zero_of_the_shifts": "The blank only adds HfO₂ to HfO₂, which should shift nothing, yet its vacuum step lies 0.41 ± 0.05 V from that of the stack with no layer, for an unknown cause. So the zero of these shifts is unsure by about that much, and those from the blank were mostly more negative than the measured ones. This layer's mean shift is negative from the blank and positive from the stack with no layer, so the calculation doesn't show which way it moves a threshold.", "threshold_shift_of_all_cells_V": {"mean": -0.281, "standard_error": 0.092, "cells": 128, "mean_from_the_stack_with_no_layer": 0.129}, "r2SCAN": {"vacuum_step_hafnia_less_silica_eV": -1.921, "slab_gap_eV": 2.458, "highest_filled_state_shares": {"O": 0.97, "Si": 0.01, "Hf": 0.0, "Yb": 0.02, "W": 0.0}, "lowest_empty_state_shares": {"O": 0.21, "Si": 0.0, "Hf": 0.04, "Yb": 0.01, "W": 0.74}, "threshold_shift_V": 0.075, "largest_force_left_eV_per_angstrom": 0.609, "dopants": {"W": {"effective_coordination_number": 4.25, "oxygen_bond_angstrom": 1.814, "share_of_its_oxygens_on_Si": 0.09, "share_of_its_oxygens_on_Hf": 0.26}, "Yb": {"effective_coordination_number": 5.17, "oxygen_bond_angstrom": 2.179, "share_of_its_oxygens_on_Si": 0.25, "share_of_its_oxygens_on_Hf": 0.5}}, "Si_O_Si_bridges": 43, "oxygens_on_one_Si": 9, "O_O_bonds": 0}, "structure_from_the_learned_potentials": {"cell_angstrom": [10.5, 10.5, 32.0], "elements": "O O Si O O O O Si Si O O Si O O O Si O O Si Si Si O O Si O O O Si O O Si Si O O O O O Si Si O O O Si Si O O Si O O Si O O O O O O O O O Si O Si Si O O O O Si Si O O Si O Hf O Hf O Hf Hf O O Hf Hf O O O O Hf O O O O O O O Hf O Hf O Hf O Hf O O Hf O O Hf O O O Hf O Hf O O O O O Hf O O O Hf O O O O Hf Hf O Hf Hf Hf O O O Hf O O O O O Hf Yb O O O Yb Yb O O O O W W O O W Yb O Yb O O Yb W O O W W O O O O O O O O O O O O O", "tags": "011101000101001110010010000011001100010010101110111010100001101011110111112211121121222211222112111112122111222222221111121112121221121222211222111111111111111111111111111111111111111", "positions_angstrom": [[2.293, 9.936, 7.387], [7.19, 0.132, 10.586], [5.802, 8.941, 13.555], [2.641, 5.359, 10.986], [10.026, 10.475, 7.592], [9.353, 6.45, 16.811], [7.614, 9.796, 6.283], [3.198, 8.731, 6.793], [0.568, 2.601, 8.86], [3.612, 6.829, 12.837], [9.346, 1.275, 5.495], [4.031, 7.85, 11.588], [1.461, 1.271, 8.868], [9.196, 4.045, 5.627], [6.071, 2.348, 11.931], [6.233, 6.218, 9.985], [6.632, 7.636, 12.982], [6.15, 9.936, 8.439], [1.002, 10.329, 8.287], [6.728, 3.787, 11.858], [3.392, 6.002, 7.669], [3.493, 7.612, 7.946], [0.24, 3.028, 12.418], [0.441, 7.893, 5.992], [5.853, 1.203, 6.477], [0.282, 7.858, 7.634], [1.754, 5.787, 7.735], [6.083, 5.442, 6.934], [6.133, 4.78, 10.709], [2.782, 8.239, 10.687], [0.398, 6.431, 8.444], [9.341, 2.633, 6.416], [3.79, 4.092, 12.901], [3.448, 2.865, 10.499], [2.081, 8.043, 5.72], [0.166, 2.857, 7.318], [4.703, 9.292, 6.311], [2.881, 4.174, 9.867], [6.062, 10.117, 6.822], [10.09, 9.16, 5.411], [6.358, 4.495, 13.341], [6.029, 2.026, 8.938], [2.838, 5.367, 12.588], [9.2, 10.286, 6.187], [0.765, 9.477, 9.656], [1.369, 3.898, 9.347], [9.933, 8.304, 13.032], [9.614, 5.577, 7.849], [9.189, 6.853, 12.747], [9.506, 2.581, 11.528], [9.846, 2.389, 9.944], [6.267, 6.156, 8.377], [1.635, 5.464, 13.648], [4.55, 5.86, 6.468], [5.075, 7.18, 10.57], [10.116, 6.56, 5.481], [7.469, 5.895, 6.161], [5.995, 3.833, 6.938], [8.076, 2.392, 7.396], [5.9, 0.525, 9.637], [4.581, 0.356, 10.483], [9.087, 5.544, 6.272], [7.79, 0.072, 12.047], [3.85, 4.76, 8.639], [0.73, 8.46, 12.12], [4.023, 5.17, 15.271], [7.613, 6.93, 10.544], [1.19, 8.257, 10.577], [6.465, 2.39, 7.42], [8.914, 1.186, 12.239], [0.516, 6.871, 9.99], [7.891, 7.476, 12.008], [6.483, 4.644, 22.942], [8.209, 6.015, 22.52], [4.689, 0.494, 24.579], [8.181, 1.756, 26.158], [9.871, 7.124, 22.06], [1.257, 5.981, 22.347], [1.993, 7.716, 18.184], [6.427, 2.907, 26.587], [5.192, 8.594, 15.0], [6.037, 8.021, 17.04], [9.927, 4.341, 25.056], [5.575, 9.648, 18.5], [4.688, 5.744, 24.574], [9.934, 0.465, 26.532], [1.178, 0.499, 24.575], [4.683, 7.003, 26.155], [2.952, 9.738, 22.936], [0.042, 8.491, 18.705], [9.937, 8.156, 26.585], [8.184, 8.472, 24.772], [4.686, 8.47, 24.767], [6.346, 9.769, 23.001], [8.187, 9.223, 20.732], [4.682, 1.756, 26.158], [4.462, 7.161, 20.713], [4.663, 5.852, 22.337], [4.401, 2.236, 14.393], [6.652, 3.422, 21.206], [9.994, 10.02, 22.821], [1.179, 1.756, 26.157], [5.189, 1.481, 17.5], [1.178, 3.223, 24.766], [1.18, 7.007, 26.152], [1.295, 9.862, 20.958], [6.585, 2.767, 19.295], [1.308, 0.607, 22.505], [6.438, 0.465, 26.53], [4.681, 3.218, 24.763], [2.93, 5.714, 26.518], [9.934, 9.593, 25.059], [8.177, 5.749, 24.575], [2.93, 4.337, 25.053], [8.178, 3.222, 24.768], [1.172, 5.747, 24.572], [4.766, 9.695, 20.918], [4.787, 4.316, 20.998], [2.946, 9.359, 19.077], [10.206, 8.655, 20.689], [2.944, 7.096, 22.719], [2.931, 8.154, 26.584], [6.121, 1.81, 22.208], [6.28, 8.295, 20.427], [1.469, 7.348, 20.597], [6.432, 5.714, 26.531], [10.033, 3.682, 19.026], [6.431, 8.155, 26.589], [3.019, 8.514, 21.257], [6.437, 9.589, 25.061], [8.189, 0.498, 24.577], [4.719, 0.496, 22.5], [9.902, 3.574, 21.081], [6.43, 4.34, 25.058], [6.622, 7.294, 18.815], [9.929, 2.908, 26.585], [2.931, 0.464, 26.526], [8.183, 7.004, 26.159], [2.93, 2.905, 26.583], [0.816, 3.829, 16.515], [0.76, 2.155, 21.44], [1.183, 8.473, 24.761], [9.928, 5.715, 26.528], [2.934, 9.589, 25.058], [0.459, 3.846, 14.283], [1.211, 4.683, 20.833], [6.746, 10.262, 13.28], [6.593, 7.066, 22.044], [9.69, 8.691, 16.6], [2.866, 3.236, 21.064], [7.952, 1.415, 17.179], [8.935, 4.466, 14.885], [3.859, 7.653, 17.156], [1.811, 5.742, 18.334], [4.138, 0.245, 18.651], [4.987, 3.903, 14.481], [2.945, 0.604, 17.185], [8.639, 9.046, 12.038], [1.862, 0.491, 15.698], [4.127, 1.721, 11.979], [6.691, 6.298, 15.96], [8.046, 0.358, 22.341], [1.615, 1.953, 14.733], [6.207, 3.484, 15.905], [3.143, 7.486, 15.165], [1.09, 4.106, 18.228], [2.306, 2.996, 18.825], [7.864, 4.199, 17.633], [6.704, 2.518, 17.507], [8.156, 5.306, 16.255], [9.972, 4.63, 22.895], [8.465, 2.249, 21.413], [4.039, 1.416, 19.955], [8.322, 3.705, 11.665], [9.939, 8.823, 14.479], [0.307, 0.114, 16.4], [8.178, 4.83, 20.919], [3.086, 1.722, 22.518], [4.565, 9.1, 12.489], [7.642, 8.935, 16.598], [2.913, 4.616, 22.857], [2.482, 9.682, 14.687], [1.361, 7.801, 16.363]]}, "structure_after_r2SCAN": {"cell_angstrom": [10.5, 10.5, 32.0], "elements": "O O Si O O O O Si Si O O Si O O O Si O O Si Si Si O O Si O O O Si O O Si Si O O O O O Si Si O O O Si Si O O Si O O Si O O O O O O O O O Si O Si Si O O O O Si Si O O Si O Hf O Hf O Hf Hf O O Hf Hf O O O O Hf O O O O O O O Hf O Hf O Hf O Hf O O Hf O O Hf O O O Hf O Hf O O O O O Hf O O O Hf O O O O Hf Hf O Hf Hf Hf O O O Hf O O O O O Hf Yb O O O Yb Yb O O O O W W O O W Yb O Yb O O Yb W O O W W O O O O O O O O O O O O O", "tags": "011101000101001110010010000011001100010010101110111010100001101011110111112211121121222211222112111112122111222222221111121112121221121222211222111111111111111111111111111111111111111", "positions_angstrom": [[2.293, 9.936, 7.387], [7.322, 0.161, 10.531], [6.084, 8.939, 13.492], [2.781, 5.325, 11.012], [10.026, 10.475, 7.592], [9.918, 6.564, 16.628], [7.614, 9.796, 6.283], [3.198, 8.731, 6.793], [0.568, 2.601, 8.86], [3.836, 6.801, 12.823], [9.346, 1.275, 5.495], [4.21, 7.857, 11.582], [1.461, 1.271, 8.868], [9.196, 4.045, 5.627], [6.109, 2.39, 12.005], [6.366, 6.205, 9.975], [6.87, 7.631, 12.886], [6.15, 9.936, 8.439], [1.002, 10.329, 8.287], [6.826, 3.793, 11.836], [3.392, 6.002, 7.669], [3.493, 7.612, 7.946], [0.384, 3.069, 12.266], [0.441, 7.893, 5.992], [5.853, 1.203, 6.477], [0.282, 7.858, 7.634], [1.754, 5.787, 7.735], [6.083, 5.442, 6.934], [6.221, 4.764, 10.675], [2.954, 8.207, 10.668], [0.398, 6.431, 8.444], [9.341, 2.633, 6.416], [4.028, 4.076, 12.971], [3.497, 2.843, 10.509], [2.081, 8.043, 5.72], [0.166, 2.857, 7.318], [4.703, 9.292, 6.311], [2.917, 4.147, 9.87], [6.062, 10.117, 6.822], [10.09, 9.16, 5.411], [6.582, 4.577, 13.294], [6.029, 2.026, 8.938], [3.066, 5.339, 12.595], [9.2, 10.286, 6.187], [0.867, 9.452, 9.648], [1.392, 3.88, 9.379], [10.157, 8.293, 12.98], [9.614, 5.577, 7.849], [9.413, 6.847, 12.698], [9.601, 2.595, 11.473], [9.822, 2.374, 9.881], [6.267, 6.156, 8.377], [1.857, 5.399, 13.639], [4.55, 5.86, 6.468], [5.272, 7.217, 10.577], [10.116, 6.56, 5.481], [7.469, 5.895, 6.161], [5.995, 3.833, 6.938], [8.076, 2.392, 7.396], [5.965, 0.53, 9.654], [4.701, 0.367, 10.589], [9.087, 5.544, 6.272], [8.003, 0.052, 11.955], [3.85, 4.76, 8.639], [0.956, 8.458, 12.089], [4.382, 5.266, 15.332], [7.806, 6.862, 10.476], [1.356, 8.232, 10.537], [6.465, 2.39, 7.42], [9.092, 1.186, 12.194], [0.62, 6.862, 9.984], [8.127, 7.446, 11.921], [7.337, 4.646, 22.76], [9.044, 5.991, 22.333], [5.522, 0.538, 24.391], [9.014, 1.8, 25.97], [10.697, 7.127, 21.899], [2.069, 6.004, 22.165], [2.586, 7.735, 18.124], [7.26, 2.951, 26.399], [5.623, 8.627, 14.996], [6.632, 8.106, 16.944], [10.76, 4.386, 24.867], [6.129, 9.764, 18.223], [5.521, 5.788, 24.385], [10.767, 0.51, 26.344], [2.011, 0.544, 24.386], [5.516, 7.048, 25.967], [3.778, 9.762, 22.764], [0.681, 8.604, 18.636], [10.77, 8.201, 26.397], [9.017, 8.516, 24.584], [5.519, 8.515, 24.578], [7.172, 9.802, 22.829], [8.972, 9.266, 20.627], [5.515, 1.8, 25.97], [5.283, 7.158, 20.602], [5.477, 5.857, 22.167], [4.676, 2.322, 14.71], [7.488, 3.431, 21.012], [10.818, 10.051, 22.635], [2.012, 1.801, 25.968], [5.796, 1.62, 17.274], [2.011, 3.268, 24.577], [2.013, 7.051, 25.964], [2.118, 9.862, 20.835], [7.327, 2.692, 19.152], [2.157, 0.64, 22.332], [7.271, 0.51, 26.341], [5.514, 3.262, 24.575], [3.764, 5.758, 26.329], [10.767, 9.638, 24.87], [9.01, 5.794, 24.386], [3.763, 4.381, 24.864], [9.012, 3.267, 24.579], [2.006, 5.791, 24.384], [5.57, 9.656, 20.805], [5.621, 4.333, 20.849], [3.607, 9.417, 18.892], [10.976, 8.714, 20.612], [3.717, 7.123, 22.528], [3.764, 8.198, 26.395], [6.935, 1.808, 21.974], [7.075, 8.321, 20.365], [2.277, 7.37, 20.351], [7.265, 5.758, 26.343], [10.878, 3.498, 18.825], [7.264, 8.2, 26.4], [3.829, 8.536, 21.08], [7.27, 9.634, 24.872], [9.022, 0.543, 24.388], [5.536, 0.505, 22.322], [10.743, 3.587, 20.888], [7.263, 4.385, 24.869], [7.309, 7.407, 18.698], [10.762, 2.952, 26.397], [3.764, 0.509, 26.337], [9.016, 7.048, 25.971], [3.763, 2.95, 26.395], [1.664, 3.347, 16.256], [1.599, 2.177, 21.257], [2.016, 8.518, 24.573], [10.761, 5.76, 26.339], [3.767, 9.634, 24.87], [0.843, 3.679, 14.149], [2.016, 4.715, 20.667], [7.001, 10.254, 13.21], [7.431, 7.058, 21.904], [10.297, 8.817, 16.529], [3.689, 3.26, 20.892], [8.586, 1.585, 16.818], [9.429, 4.446, 14.824], [4.414, 7.587, 17.163], [2.181, 5.735, 17.895], [4.701, 0.355, 18.348], [5.304, 3.969, 14.534], [3.443, 0.776, 16.978], [8.864, 9.031, 11.94], [2.466, 0.669, 15.373], [4.141, 1.754, 12.037], [7.213, 6.414, 15.831], [8.857, 0.41, 22.172], [2.204, 1.83, 14.008], [6.716, 3.691, 15.831], [3.662, 7.505, 15.188], [1.858, 3.988, 17.92], [3.253, 3.198, 18.639], [8.443, 4.338, 17.568], [7.332, 2.628, 17.329], [8.681, 5.418, 16.135], [10.794, 4.642, 22.715], [9.299, 2.294, 21.267], [4.696, 1.37, 19.793], [8.409, 3.689, 11.608], [10.234, 8.824, 14.418], [0.878, 0.284, 16.014], [9.026, 4.834, 20.714], [3.919, 1.743, 22.353], [4.771, 9.065, 12.52], [8.229, 9.013, 16.527], [3.736, 4.645, 22.68], [3.087, 9.723, 14.606], [1.929, 7.984, 16.318]]}, "run_times": ["melt and quench of 2 cells with the learned potential PET-MAD, 64 runs (183 atoms): 2,363 to 5,221 s each on 4 vCPUs (AMD EPYC, Intel Xeon).", "r²SCAN relaxation in VASP, 128 runs (183 atoms): 1,918 to 6,652 s each on 16 vCPUs (AMD EPYC, Intel Xeon).", "HSE06 single point in VASP, 4 runs (183 atoms): 1,917 to 3,871 s each on 16 vCPUs (AMD EPYC)."]}